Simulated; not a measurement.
{"formula": "Mg4MnTe5", "space_group": "I-4", "property": "infrared spectrum", "method": {"name": "r²SCAN+rVV10, from the harmonic vibrations at Γ and the Born charges, with those charges from Berry phases, and with the electronic permittivity in HSE06", "program": "dft", "known_error": "In our tests of r²SCAN on 200 measured infrared and Raman lines of 41 crystals, half of the frequencies were within 1.6% and nine in ten within 7%, soft ones worst, but no intensity was compared with a measurement; none of those tests was on a magnet."}, "notes": ["By symmetry, the optical modes are 6A, seen in Raman spectra alone; and 7B + 7E, seen in both Raman and infrared spectra.", "Only a few kinds of bond are examined in naming a mode's motion, so it may also stretch others.", "The lines are at their harmonic, transverse frequencies. Stability away from Γ wasn't calculated. Intensities are areas, averaged over directions and for a mole of the formula as it's written. A relative one has the largest as 100, and is null where symmetry forbids the line. Brackets give the direction of the field that is absorbed. Only the main shares of the kinetic energy are given.", "The values leave out spin–orbit coupling.", "The remaining notes are on the crystal's structure and ground state.", "Without a U, the gap in r²SCAN+rVV10 of a compound with moments on an open d shell can be several times too narrow.", "With spin–orbit coupling a gap in r²SCAN+rVV10 is usually too narrow, so it needn't be nearer the real one than the gap without.", "r²SCAN+rVV10 can choose the wrong magnetic order, or give one to a crystal that really has none."], "caution": "Some of these results are doubtful; see the notes after them.", "values": {"infrared_active_lines": 14, "strongest_line_cm-1": 242, "its_intensity_km_per_mol": 640, "total_intensity_km_per_mol": 2366, "highest_polar_longitudinal_frequency_cm-1": 286, "lines": [{"frequency_cm-1": 59, "symmetry": "E (⊥ c)", "relative_intensity": 0, "raman_active": true, "kinetic_energy": "Te 75%, Mn 15%"}, {"frequency_cm-1": 60, "symmetry": "B (∥ c)", "relative_intensity": 0, "raman_active": true, "kinetic_energy": "Te 81%"}, {"frequency_cm-1": 61, "symmetry": "A", "relative_intensity": null, "raman_active": true, "kinetic_energy": "Te 84%, Mg 16%"}, {"frequency_cm-1": 69, "symmetry": "B (∥ c)", "relative_intensity": 0, "raman_active": true, "kinetic_energy": "Te 76%"}, {"frequency_cm-1": 71, "symmetry": "E (⊥ c)", "relative_intensity": 0, "raman_active": true, "kinetic_energy": "Te 83%"}, {"frequency_cm-1": 72, "symmetry": "A", "relative_intensity": null, "raman_active": true, "kinetic_energy": "Te 85%, Mg 15%"}, {"frequency_cm-1": 112, "symmetry": "B (∥ c)", "relative_intensity": 0, "raman_active": true, "kinetic_energy": "Te 97%"}, {"frequency_cm-1": 113, "symmetry": "E (⊥ c)", "relative_intensity": 0, "raman_active": true, "kinetic_energy": "Te 98%"}, {"frequency_cm-1": 117, "symmetry": "A", "relative_intensity": null, "raman_active": true, "kinetic_energy": "Te 98%"}, {"frequency_cm-1": 186, "symmetry": "B (∥ c)", "relative_intensity": 13, "raman_active": true, "kinetic_energy": "Mn 72%, Te 28%", "motion": "stretches Mn–Te"}, {"frequency_cm-1": 186, "symmetry": "E (⊥ c)", "relative_intensity": 27, "raman_active": true, "kinetic_energy": "Mn 72%, Te 28%", "motion": "stretches Mn–Te"}, {"frequency_cm-1": 234, "symmetry": "A", "relative_intensity": null, "raman_active": true, "kinetic_energy": "Mg 83%, Te 17%", "motion": "stretches Mg–Te"}, {"frequency_cm-1": 236, "symmetry": "B (∥ c)", "relative_intensity": 0, "raman_active": true, "kinetic_energy": "Mg 83%, Te 17%", "motion": "stretches Mg–Te"}, {"frequency_cm-1": 238, "symmetry": "E (⊥ c)", "relative_intensity": 90, "raman_active": true, "kinetic_energy": "Mg 84%, Te 16%", "motion": "stretches Mg–Te"}, {"frequency_cm-1": 240, "symmetry": "A", "relative_intensity": null, "raman_active": true, "kinetic_energy": "Mg 86%", "motion": "stretches Mg–Te"}, {"frequency_cm-1": 242, "symmetry": "E (⊥ c)", "relative_intensity": 79, "raman_active": true, "kinetic_energy": "Mg 86%", "motion": "stretches Mg–Te"}, {"frequency_cm-1": 242, "symmetry": "B (∥ c)", "relative_intensity": 100, "raman_active": true, "kinetic_energy": "Mg 84%, Te 16%", "motion": "stretches Mg–Te"}, {"frequency_cm-1": 256, "symmetry": "E (⊥ c)", "relative_intensity": 51, "raman_active": true, "kinetic_energy": "Mg 94%", "motion": "stretches Mg–Te"}, {"frequency_cm-1": 258, "symmetry": "B (∥ c)", "relative_intensity": 9, "raman_active": true, "kinetic_energy": "Mg 96%", "motion": "stretches Mg–Te"}, {"frequency_cm-1": 265, "symmetry": "A", "relative_intensity": null, "raman_active": true, "kinetic_energy": "Mg 98%", "motion": "stretches Mg–Te"}]}, "structure": {"cell": {"a": 10.139, "c": 6.414}, "sites": [["Mg", "8g", 0.1003, 0.299, 0.4995], ["Mn", "2a", 0, 0, 0], ["Te", "2c", 0, 0.5, 0.25], ["Te", "8g", 0.0981, 0.8026, 0.7545]], "relaxed_in": "r²SCAN+rVV10", "starting_structure": "a calculated one, made by putting other elements into a structure from the Materials Project or the Crystallography Open Database and relaxing it with the learned potential PET-OMat"}, "ground_state": {"method": "r²SCAN+rVV10", "program": "dft", "energy_above_hull_meV_per_atom": 11, "magnetic_order": "antiferromagnetic"}, "notes_on_the_results": {"notes": ["Those differ slightly, which adds to the error of any difference between the runs, and can by itself fail a check.", "The field's k-mesh was a little too coarse. So HSE06's response is corrected by half of the change that PBEsol+U shows from that mesh to a converged one, since HSE06's electronic permittivity changed by about that share in our tests. Uncorrected, the mean electronic permittivity is 5.01. In our tests HSE06's electronic permittivity was 5% below the measured one in MnO, and 7 to 25% below PBEsol+U's in four oxides.", "The second strongest line, at 238 cm⁻¹, is 90% as strong as the strongest, so a small error could make them change places.", "The Born charges, as means over directions and each element's atoms, are 1.92 for Mg, 1.77 for Mn and −1.89 for Te.", "The remaining notes are on the crystal's structure and ground state.", "The ground state's band edges weren't searched for again with spin–orbit coupling, so its gap with that may be too wide."]}, "run_times": {"this_property": ["r²SCAN+rVV10 finite-difference Γ-point phonons with their ground state (20 atoms, 24 k-points, spin-polarised): 4.8 min on 16 vCPUs (AMD EPYC).", "r²SCAN+rVV10 single point with Berry-phase polarisation, 6 runs (20 atoms, 45 k-points, spin-polarised): 1.7 to 3.5 min each on 4 vCPUs, summing to 15 min.", "r²SCAN+rVV10 single point with Berry-phase polarisation, 9 runs (20 atoms, 45 k-points, spin-polarised): 17 to 90 s each on 16 vCPUs, summing to 6.0 min.", "r²SCAN+rVV10 single point with Berry-phase polarisation, 2 runs (20 atoms, 45 k-points, spin-polarised): 4 to 5 s each on one H100 GPU.", "HSE06 single point (20 atoms, 8 k-points, spin-polarised): 50 s on 16 vCPUs (AMD EPYC).", "HSE06 DFPT permittivity and Born charges with their ground state (20 atoms, 8 k-points, spin-polarised): 36 min on 32 vCPUs (AMD EPYC).", "PBEsol+U single point, 2 runs (20 atoms, spin-polarised): 18 s (16 k-points) and 30 s (72 k-points) on 4 vCPUs (AMD EPYC).", "PBEsol+U single point with band energies, 2 runs (20 atoms, 72 k-points, spin-polarised): 42 s (bands at 3 k-points) and 74 s (bands at 27 k-points) on 4 vCPUs.", "PBEsol+U DFPT permittivity and Born charges with their ground state (20 atoms, 8 k-points, spin-polarised): 13 min on 4 vCPUs (Intel Xeon 6975P-C).", "PBEsol+U DFPT permittivity and Born charges with their ground state (20 atoms, 24 k-points, further k-points of its own for the field's response, spin-polarised): 3.9 min on 4 vCPUs (AMD EPYC 9R45).", "Together these used 24 vCPU-hours and 8 s of an H100."]}}